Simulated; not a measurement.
{"formula": "Ba2YNbO6", "space_group": "Pn-3", "property": "lattice thermal conductivity", "of": {"temperature_K": 300}, "method": {"name": "harmonic phonons by finite displacements in r²SCAN", "program": "Our DFT code for the forces and phonopy 4.13 for the interpolation, with our own scripts for the force constants and sums", "known_error": "In our tests of r²SCAN, 11 of 136 crystals with a measured structure had an imaginary mode, and in 7 crystals whose lowest mode was at 20i to 73i cm⁻¹, VASP's lay within 9 cm⁻¹ of it."}, "notes": ["The remaining notes are on the crystal's structure and ground state.", "In a wide-gap oxide of Ti, V, Nb, Ta, Mo or W, the gap in r²SCAN is typically 0 to 15% below the measured edge of absorption, by our tests."], "caution": "Some of these results are doubtful; see the notes after them.", "values": {"conductivity_W_per_m_K": null}, "structure": {"origin_choice": 2, "cell": {"a": 8.46}, "sites": [["Ba", "2a", 0.25, 0.25, 0.25], ["Ba", "6d", 0.25, 0.75, 0.75], ["Y", "4b", 0, 0, 0], ["Nb", "4c", 0.5, 0.5, 0.5], ["O", "24h", 0.0038, 0.5039, 0.7642]], "relaxed_in": "r²SCAN", "starting_structure": "a calculated one from the Materials Project"}, "ground_state": {"method": "r²SCAN", "program": "our DFT code", "energy_above_hull_meV_per_atom": 0, "magnetic_order": "none"}, "notes_on_the_results": {"notes": ["No conductivity was calculated, since the Boltzmann equation needs every phonon to be real.", "There are imaginary modes at 2 of the 4 wavevectors that were calculated. The lowest calculated mode is 76i cm⁻¹ at Γ. It has 100% of its kinetic energy on O. O moves furthest. So the crystal would distort at 0 K, unless zero-point motion prevents it. Heat can make such a structure stable, which harmonic phonons can't show.", "The remaining notes are on the crystal's structure and ground state.", "The crystal's structure is within 0.1 Å of space group Fm-3m."]}, "run_times": {"this_property": ["Our DFT code, r²SCAN single point (40 atoms, 16 k-points): 23 s on 4 vCPUs (Intel Xeon).", "Our DFT code, r²SCAN single point, 51 runs: from 9 s (40 atoms, 16 k-points) to 45 s (80 atoms, 8 k-points) on 16 vCPUs, summing to 20 min.", "Our DFT code, r²SCAN DFPT permittivity and Born charges with their ground state (40 atoms, 3×3×3 k-mesh, further k-points of its own for the field's response): 32 s on 16 vCPUs (Intel Xeon).", "phonopy, phonon spectrum and thermal properties from given force constants (40 atoms): 12 s on 4 vCPUs (Intel Xeon).", "phonopy, phonon density of states from given force constants (40 atoms): 2 s on 4 vCPUs (Intel Xeon).", "Together these used 5.6 vCPU-hours."]}}